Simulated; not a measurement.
{"formula": "Ca2InSbO6", "space_group": "C2/m", "property": "spin–orbit splittings at the band edges", "method": {"name": "r²SCAN with spin–orbit coupling", "program": "dft", "known_error": "In our tests on 11 semiconductors with no atom heavier than tellurium, r²SCAN's split-off energies were typically 5% under the measured ones (in Carrier and Wei, arXiv:cond-mat/0403409), while its gaps are usually too narrow, and its spin splittings have had only one test against measurement (Sakano et al., arXiv:1205.3005)."}, "notes": ["The bands, and so the gap, were made self-consistent with spin–orbit coupling, with no atom moved.", "The crystal has an inversion, which with time reversal keeps every level twofold, so no band's spins are split.", "Coordinates of k are in the reciprocal axes of the conventional cell.", "The remaining notes are on the crystal's structure and ground state.", "The gap in r²SCAN is typically 20 to 30% too narrow, by our tests."], "values": {"r²SCAN_gap_without_the_coupling_eV": 2.93, "r²SCAN_gap_with_the_coupling_eV": 2.94, "valence_top_at": "zone-boundary point k = (1, 0, 0)", "conduction_bottom_at": "Γ", "valence_spin_splitting_meV": 0, "valence_spin_splitting_coefficient_α_eV_Å": 0, "conduction_spin_splitting_meV": 0, "conduction_spin_splitting_coefficient_α_eV_Å": 0}, "measured": ["Measured on Ca2InSbO6 (P21/c): band gap 4.5 eV (powder, diffuse reflectance)."], "structure": {"cell": {"a": 9.688, "b": 5.649, "c": 5.622, "beta": 124.76}, "sites": [["Ca", "4i", 0.2483, 0, 0.7257], ["In", "2a", 0, 0, 0], ["Sb", "2d", 0, 0.5, 0.5], ["O", "4i", 0.2635, 0, 0.1516], ["O", "8j", 0.0636, 0.257, 0.3256]], "relaxed_in": "r²SCAN", "starting_structure": "a calculated one from the Alexandria database"}, "ground_state": {"method": "r²SCAN", "program": "dft", "energy_above_hull_meV_per_atom": 32, "magnetic_order": "none"}, "notes_on_the_results": {"notes": ["Without the coupling, neither edge is a threefold level that lies clear of the other bands, so no split-off energy is given.", "The remaining notes are on the crystal's structure and ground state.", "The crystal lies 32 meV per atom above another structure of this formula, one from OQMD in space group P2_1/c."]}, "run_times": {"this_property": ["r²SCAN+SOC single point with band energies (10 atoms, 4×4×4 k-mesh, with a search for the band edges over many further k-points): 10 s on 16 vCPUs (AMD EPYC)."]}}